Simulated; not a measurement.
{"formula": "Hf2FeGa", "space_group": "P4/mmm", "property": "orbital make-up of the electronic states", "method": {"name": "r²SCAN, with Löwdin's projections of the states", "program": "our DFT code", "known_error": "In our tests on 61 crystals, our DFT code and VASP agreed within 0.05 eV on a centre and 1 point on a share nine times in ten, but another choice of orbitals often changes a share by 10 to 60% of itself, and typically moves a centre by 0.1 eV, or by 0.3 for an early metal's d and 0.7 for a metal's p."}, "notes": ["Our DFT code projects the states on free atoms' orbitals, made orthogonal by Löwdin's method, and our own script averages over energy, so counts and shares are approximate.", "A shell's centre is the mean energy of the middle 80% of its filled states, over all its element's atoms, and its marks are the means around their 10% and 90% points. Its count includes its share of the bonds, so a formally empty shell has one too.", "Energies are from the Fermi level, and states are counted down to −12 eV, or −17 for Hf 5d, Ga 4s and Ga 4p. A shell may have gaps between its marks, so its centre is a mean and needn't be a level. Weight in a distant band can pull a mark far out, and the centre too.", "Densities of states are of both spins, and are converged to about 5%, except beside narrow peaks and in dips. Those at the Fermi level are averaged over about 0.1 eV, so beside a steep edge they take in its tail.", "The rest of the states lies in shells that aren't named, such as most elements' outer s, or in no orbital, as between the atoms. Most metals' empty p shells aren't projected on, so their neighbours' counts and shares take in part of that weight.", "These states are calculated without spin–orbit coupling, which would split Hf 5d.", "The remaining notes are on the crystal's structure and ground state.", "r²SCAN puts the magnetic metals Cr, Fe and Co too low in energy beside many of their compounds, so one that has been made can seem unstable, most of all where that element is among its competing phases.", "r²SCAN can give a metal moments that are too large, or that the real one lacks, and can choose the wrong order."], "values": {"filled_shells": {"Hf 5d": {"electrons_per_atom": 3.1, "centre_eV": -2.46, "lower_mark_eV": -5.3, "upper_mark_eV": -0.7}, "Fe 3d": {"electrons_per_atom": 6.8, "centre_eV": -2.0, "lower_mark_eV": -3.4, "upper_mark_eV": -0.8}, "Ga 4s": {"electrons_per_atom": 1.1, "centre_eV": -7.2, "lower_mark_eV": -9.3, "upper_mark_eV": -3.6}, "Ga 4p": {"electrons_per_atom": 2.4, "centre_eV": -3.09, "lower_mark_eV": -6.8, "upper_mark_eV": -0.9}}, "states_at_the_fermi_level_per_eV_per_atom": 0.43, "mean_states_per_eV_per_atom_in_ranges_from_the_fermi_level": {"−1.5 to 0 eV": 0.81, "−0.3 to 0 eV": 0.3, "0 to 0.3 eV": 0.47, "0 to 1.5 eV": 0.66}, "shares_at_the_fermi_level_percent": {"Hf 5d": 60, "Fe 3d": 22, "Ga 4p": 10, "Ga 4s": 1, "the rest": 8}, "states_at_the_fermi_level_per_eV_per_atom_of_its_element": {"Hf 5d": 0.51, "Fe 3d": 0.37, "Ga 4s": 0.019, "Ga 4p": 0.16}}, "structure": {"cell": {"a": 3.258, "c": 6.442}, "sites": [["Hf", "2g", 0, 0, 0.2339], ["Fe", "1c", 0.5, 0.5, 0], ["Ga", "1d", 0.5, 0.5, 0.5]], "relaxed_in": "r²SCAN", "starting_structure": "a calculated one from the Alexandria database"}, "ground_state": {"method": "r²SCAN", "program": "our DFT code", "energy_above_hull_meV_per_atom": 101, "magnetic_order": "antiferromagnetic"}, "notes_on_the_results": {"notes": ["Within 1.5 eV of the Fermi level the density of states, per eV and atom and averaged over about 0.1 eV, is highest (1.40) at the lower end of that range. Within 1.5 eV of the Fermi level it is lowest (0.26) at −0.20 eV."]}, "run_times": {"this_property": ["Our DFT code, r²SCAN single point with density of states (8 atoms, 363 k-points, 2,000-point k-mesh for the density of states, spin-polarised): 12 s on 16 vCPUs (AMD EPYC)."]}}